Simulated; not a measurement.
{"formula": "As2Te2S", "space_group": "P-1", "property": "quasiparticle band gap", "method": {"name": "G₀W₀ from r²SCAN, without phonons or spin–orbit coupling, but for the values that name the coupling", "program": "dft", "known_error": "In our tests on 16 semiconductors with heavy atoms, none an oxide, G₀W₀ from r²SCAN missed the measured band gap by 0.2 eV on average without spin–orbit coupling, and by 0.13 with it."}, "notes": ["For the gap with spin–orbit coupling, each band edge is moved as the coupling moves it in r²SCAN.", "The DFT code gives the quasiparticle levels, and our own scripts extrapolate them in plane waves and k-points and interpolate them onto a denser mesh of k-points.", "Coordinates of k are in the reciprocal axes of the conventional cell."], "caution": "The crystal's structure or ground state is in some doubt; see the notes after the results.", "values": {"band_gap_eV": 0.88, "gap_type": "indirect", "valence_top_at": "zone-boundary point k = (0.5, 0, 0)", "conduction_bottom_at": "near k = (0.45, 0.28, 0.38)", "least_direct_gap_eV": 1.07, "least_direct_gap_at": "zone-boundary point k = (0.5, 0, 0)", "numerical_error_eV": 0.06, "quasiparticle_weight_at_valence_top": 0.75, "quasiparticle_weight_at_conduction_bottom": 0.76, "gap_between_the_same_states_in_r²SCAN_eV": 0.46, "gap_between_the_same_states_with_bare_exchange_eV": 4.6, "band_gap_with_spin_orbit_eV": 0.87, "least_direct_gap_with_spin_orbit_eV": 1.05}, "structure": {"cell": {"a": 6.094, "b": 6.685, "c": 7.64, "alpha": 80.08, "beta": 79.14, "gamma": 77.26}, "sites": [["As", "2i", 0.0673, 0.2429, 0.2349], ["As", "2i", 0.3547, 0.7342, 0.1245], ["Te", "2i", 0.2194, 0.2193, 0.8892], ["Te", "2i", 0.399, 0.3708, 0.3314], ["S", "2i", 0.2, 0.9068, 0.361]], "relaxed_in": "r²SCAN+rVV10", "starting_structure": "a calculated one from the Alexandria database"}, "ground_state": {"method": "r²SCAN+rVV10", "program": "dft", "energy_above_hull_meV_per_atom": 59, "band_gap_eV": 0.43, "band_gap_with_spin_orbit_eV": 0.42, "magnetic_order": "none"}, "notes_on_the_results": {"notes": ["G₀W₀ starts from r²SCAN without rVV10, whose gap on this structure is 0.46 eV.", "On 48 k-points, with the screening and the empty bands cut off at 100 eV, G₀W₀'s gap is an unconverged 0.84 eV. Extrapolating the mesh, from 18 and 48 points, changes that by −0.03 eV. Extrapolating the basis, by runs with harder PAW files and cutoffs of up to 260 eV on a coarser mesh, and by a remainder that is fitted to higher cutoffs in small cells, changes it by +0.07 eV. An edge lies between the mesh's points, where the correction is interpolated. The numerical error is about ±0.06 eV, mostly from the basis.", "G₀W₀ was first run on a pair of k-meshes, to place the band edges. The finer of those is the coarser of the final two. The finest mesh was chosen to come near the edges, and near the ground state's least direct gap. The times include all three, and the middle one twice.", "Spin–orbit coupling changes r²SCAN's gap by under 0.02 eV.", "The remaining notes are on the crystal's structure and ground state.", "The crystal's relaxation moved far from the starting structure.", "Another structure of this formula, one built by analogy with a form of Bi₂Te₂S, in space group R-3m, whose strongest bonds, judged by their lengths, form layers, lies 28 meV per atom below the crystal."]}, "run_times": {"this_property": ["G₀W₀@r²SCAN quasiparticle energies with their ground state, 3 runs (10 atoms): from 11 s (12 k-points, 739 bands, 100 eV screening cutoff) to 36 s (2 k-points, 2,880 bands, 260 eV screening cutoff) on 16 vCPUs (AMD EPYC), summing to 65 s.", "G₀W₀@r²SCAN quasiparticle energies with their ground state, 3 runs (10 atoms, 2 k-points): from 11 s (739 bands, 100 eV screening cutoff) to 34 s (1,489 bands, 165 eV screening cutoff) on 4 vCPUs (AMD EPYC), summing to 64 s.", "r²SCAN+rVV10 single point with band energies, 2 runs (10 atoms, 80 k-points): 6 s (bands at 3 k-points) and 7 s (bands at 12 k-points) on 16 vCPUs (AMD EPYC).", "G₀W₀@r²SCAN quasiparticle energies with their ground state, 2 runs (10 atoms, 739 bands, 100 eV screening cutoff): 56 s (18 k-points) and 4.4 min (48 k-points) on 4 vCPUs (Intel Xeon).", "r²SCAN+rVV10 single point with band energies (10 atoms, 80 k-points, bands at 22 k-points): 25 s on 4 vCPUs (Intel Xeon).", "r²SCAN single point (10 atoms, 36 k-points): 9 s on 4 vCPUs (AMD EPYC).", "r²SCAN single point (10 atoms, 144 k-points): 13 s on 16 vCPUs (AMD EPYC).", "r²SCAN single point with band energies, 2 runs (10 atoms, 80 k-points): 10 s (bands at 52 k-points) and 11 s (bands at 240 k-points) on 16 vCPUs (AMD EPYC).", "r²SCAN single point with band energies (10 atoms, 80 k-points, bands at 15 k-points): 17 s on 4 vCPUs (AMD EPYC).", "r²SCAN+SOC single point with band energies (10 atoms, 60 k-points, with a search for the band edges over many further k-points): 24 s on 16 vCPUs (AMD EPYC).", "r²SCAN single point with band energies (10 atoms, 80 k-points, bands at 3 k-points): 18 s on 4 vCPUs (AMD EPYC).", "Together these used 66 vCPU-minutes."]}}